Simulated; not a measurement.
{"formula": "CaLa4Cu6S10", "space_group": "P-1", "property": "electric field gradients and quadrupole couplings", "method": {"name": "r²SCAN", "program": "dft", "known_error": "In our tests on 74 crystals, 83 quadrupole couplings of various elements lay typically 10% from the measured ones, and within 25% four times in five, though small ones can be far off."}, "notes": ["The gradients are for atoms at rest. Vzz is the tensor's principal value of largest size. A coupling is the size of eQVzz/h, for the isotope's tabulated quadrupole moment Q (Stone, IAEA, INDC(NDS)-0833, 2021). A site's number counts its element's sites in the structure's order.", "The remaining notes are on the crystal's structure and ground state.", "r²SCAN puts Cu's and Ag's filled d levels too high, so such a compound's gap is typically 0.6 to 1.1 eV too narrow, and can close."], "caution": "Some of these results are doubtful; see the notes after them.", "structure": {"cell": {"a": 6.647, "b": 7.354, "c": 8.931, "alpha": 95.66, "beta": 105.8, "gamma": 90.33}, "sites": [["Ca", "1a", 0, 0, 0], ["La", "2i", 0.2265, 0.4273, 0.3314], ["La", "2i", 0.4354, 0.0902, 0.7446], ["Cu", "2i", 0.0607, 0.8335, 0.4505], ["Cu", "2i", 0.161, 0.3958, 0.9274], ["Cu", "2i", 0.2725, 0.6993, 0.8476], ["S", "2i", 0.0318, 0.9046, 0.7042], ["S", "2i", 0.1774, 0.407, 0.6723], ["S", "2i", 0.1942, 0.6781, 0.0864], ["S", "2i", 0.3786, 0.207, 0.0778], ["S", "2i", 0.4131, 0.7711, 0.4989]], "relaxed_in": "r²SCAN", "starting_structure": "a guess, made by putting other elements into another crystal's structure, and relaxing or resizing it with learned potentials"}, "values": {"sites": {"Ca": {"Vzz_1e21_V_per_m2": 1.1, "asymmetry": 0.21, "isotope": "43Ca", "quadrupole_coupling_size_MHz": 1.09, "highest_NQR_line_MHz": 0.232}, "La1": {"Vzz_1e21_V_per_m2": -7.65, "asymmetry": 0.5, "isotope": "139La", "quadrupole_coupling_size_MHz": 38.1, "highest_NQR_line_MHz": 7.96}, "La2": {"Vzz_1e21_V_per_m2": -7.35, "asymmetry": 0.24, "isotope": "139La", "quadrupole_coupling_size_MHz": 36.6, "highest_NQR_line_MHz": 7.8}, "Cu1": {"Vzz_1e21_V_per_m2": -1.76, "asymmetry": 0.84, "Vzz_axis": "towards a neighbouring S", "isotope": "63Cu", "quadrupole_coupling_size_MHz": 9.39, "highest_NQR_line_MHz": 5.22}, "Cu2": {"Vzz_1e21_V_per_m2": -0.92, "asymmetry": 0.19, "Vzz_axis": "at 78° to its shortest bond (to S)", "isotope": "63Cu", "quadrupole_coupling_size_MHz": 4.89, "highest_NQR_line_MHz": 2.46}, "Cu3": {"Vzz_1e21_V_per_m2": 2.06, "asymmetry": 0.85, "Vzz_axis": "at 78° to its shortest bond (to S)", "isotope": "63Cu", "quadrupole_coupling_size_MHz": 11.0, "highest_NQR_line_MHz": 6.11}, "S1": {"Vzz_1e21_V_per_m2": 7.17, "asymmetry": 0.14, "isotope": "33S", "quadrupole_coupling_size_MHz": 12.0, "highest_NQR_line_MHz": 6.04}, "S2": {"Vzz_1e21_V_per_m2": 6.53, "asymmetry": 0.65, "isotope": "33S", "quadrupole_coupling_size_MHz": 11.0, "highest_NQR_line_MHz": 5.85}, "S3": {"Vzz_1e21_V_per_m2": -3.44, "asymmetry": 0.58, "isotope": "33S", "quadrupole_coupling_size_MHz": 5.78, "highest_NQR_line_MHz": 3.05}, "S4": {"Vzz_1e21_V_per_m2": 3.76, "asymmetry": 0.46, "isotope": "33S", "quadrupole_coupling_size_MHz": 6.31, "highest_NQR_line_MHz": 3.27}, "S5": {"Vzz_1e21_V_per_m2": 4.41, "asymmetry": 0.64, "isotope": "33S", "quadrupole_coupling_size_MHz": 7.4, "highest_NQR_line_MHz": 3.95}}}, "ground_state": {"method": "r²SCAN", "program": "dft", "energy_above_hull_meV_per_atom": 4, "magnetic_order": "none"}, "notes_on_the_results": {"notes": ["By Löwdin's projections, Cu1's d orbitals hold 9.78 electrons, and dxy + dx²−y² − (dxz + dyz)/2 − dz² is −0.03, with z along the axis of Vzz; Cu2's d orbitals hold 9.78 electrons, and dxy + dx²−y² − (dxz + dyz)/2 − dz² is −0.05, with z along the axis of Vzz; Cu3's d orbitals hold 9.79 electrons, and dxy + dx²−y² − (dxz + dyz)/2 − dz² is −0.02, with z along the axis of Vzz. These counts move charge from anions to cations, so they compare only between sites with like neighbours, and to about 0.03 electron. A positive imbalance makes Vzz more positive, but uneven p orbitals, which aren't counted, often outweigh it.", "Where the asymmetry is near 1, Vzz's sign and axis say little."]}, "run_times": {"this_property": ["r²SCAN single point with electric field gradients (21 atoms, 96 k-points): 18 s on 16 vCPUs (AMD EPYC).", "r²SCAN single point (21 atoms, 96 k-points): 33 s on 16 vCPUs (AMD EPYC).", "Together these used 14 vCPU-minutes."]}}